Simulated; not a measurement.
{"formula": "LaIn6Sn", "space_group": "Cmmm", "property": "optical response and colour of a metal", "method": {"name": "r²SCAN", "program": "dft", "known_error": "In our tests on 21 metals, its reflectance near 633 nm missed the measured one by 4 percentage points in the median, but by 19 to 28 in copper, TiN and AuAl₂, and in an earlier test by 38 in VN."}, "notes": ["The spectrum is that of independent particles, without local fields or spin–orbit coupling. The free electrons' damping isn't calculated, but taken as 0.1 eV. The transitions between bands are smeared by 0.1 eV, and their lifetimes, which would smooth peaks and dips, are left out.", "A reflectance is a flat surface's at normal incidence, and the colour is that of its mirror reflection in daylight. They and ε are means over polarisations. The film is free-standing and has that mean ε, and the sunlight is AM1.5G. The sphere is far smaller than the wavelength, and a value for a range is a mean over photon energy.", "r²SCAN misplaces the f levels of La, so the transitions from or to them are unreliable.", "The lowest plasmon is taken as the first energy at which ε₁ rises through zero with an ε₂ under 2, or under 5 if that zero is sharp. The strongest peak of energy loss can lie far higher. Over 8 eV ε₁ often grazes zero, so the plasmon can be many eV wide, and another zero could have counted. Its energy hasn't been tested against measurement.", "The remaining notes are on the crystal's structure and ground state.", "r²SCAN puts grey tin, the reference for Sn, about 0.1 eV per atom too far below white tin, the metal (against the real difference in Mehl et al., arXiv:2010.07168). So a metal's formation energy can be about 0.1 eV too high for each Sn atom, as our fit to measured intermetallics also finds, with a wide scatter. That changes its energy above the hull only where elemental Sn is a competing phase."], "values": {"unscreened_plasma_energy_of_free_electrons_eV": 5.97, "least_unscreened_plasma_energy_over_polarisations_eV": 5.84, "polarisation_of_plasmon_and_onset": "none, as they are those of the mean ε", "lowest_plasmon_eV": 11.65, "interband_onset_eV": null, "reflectance_percent": {"450 nm": 74, "550 nm": 77, "633 nm": 80, "650 nm": 80}, "permittivity_at_633_nm": {"ε1": -26, "ε2": 20}, "interband_ε2": {"0.5 eV": 169, "0.75 eV": 78, "1 eV": 62, "1.25 eV": 49, "1.5 eV": 33, "2 eV": 18, "3 eV": 9.8, "5 eV": 3.6}, "plasmonic_quality_−ε1/ε2_at_633_nm": 1.3, "colour_CIELAB": {"L*": 91, "a*": 1, "b*": 3, "C*": 3}, "sunlight_absorbed_by_an_opaque_piece_percent": 20, "daylight_through_a_10_nm_film_percent": 19, "width_of_hyperbolic_range_eV": 0.0, "absorption_of_a_small_sphere_in_water_um2_per_um3": {"400 to 700 nm": 11, "700 to 1350 nm": 2.0}, "mean_interband_ε2_from_800_to_2500_nm": 69}, "structure": {"cell": {"a": 6.974, "b": 11.303, "c": 5.489}, "sites": [["La", "2a", 0, 0, 0], ["In", "4e", 0.25, 0.25, 0], ["In", "4h", 0.2909, 0, 0.5], ["In", "4j", 0, 0.2173, 0.5], ["Sn", "2b", 0.5, 0, 0]], "relaxed_in": "r²SCAN", "starting_structure": "a calculated one from the Alexandria database"}, "ground_state": {"method": "r²SCAN", "program": "dft", "energy_above_hull_meV_per_atom": 76, "magnetic_order": "none"}, "notes_on_the_results": {"notes": ["The free electrons' plasma energy is 5.97 eV (5.9 along a, 5.8 along b and 6.2 along c). With the transitions between bands, the lowest plasmon lies at 11.65 eV, where the mean ε₁ rises through zero and ε₂, with the free electrons' part, is 0.19.", "The mean ε₂ of the transitions between bands is already over 1 at 0.3 eV, the lowest energy that is looked at, so no onset is given. A clear window, in which it stays under 1 just above the plasmon, is looked for only where the plasmon lies under 5 eV.", "At 633 nm, depending on the polarisation, it reflects 81% along a, 77% along b and 83% along c, a contrast of 5 points by the unrounded values.", "The absorption of a small sphere of it in water has no strong, clear peak between 0.5 and 5 eV, but rises to 86 μm² per μm³ by 5 eV. The sphere's plasmon needs ε₁ near −3.5 and a small ε₂."]}, "run_times": {"this_property": ["r²SCAN single point with independent-particle optics (8 atoms, 256 k-points, 64-point k-mesh for the optics, 125 bands, k·p interpolation between the k-points): 66 s on 4 vCPUs (AMD EPYC)."]}}